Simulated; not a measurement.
{"formula": "C10H10ClNO3", "space_group": "P2_1", "property": "relaxed structure and formation energy", "method": {"name": "r²SCAN+rVV10", "program": "dft", "known_error": "On molecular and organic crystals with hydrogen in our tests, none with a Hubbard U, it put 14 formation energies 0.1 eV per atom below their measured enthalpies, and made volumes 5% too small, on average. Its competing phases and elements may have used any of our builds. Put on one zero, their energies agreed within 0.13 meV per atom in nine of ten, but about one magnetic run in fifty ended in another state."}, "notes": ["The hull is built from a list of measured and predicted phases of these elements, in the same method. Most of those were relaxed by a learned potential and then loosely by DFT, which in a few left the potential's cell as it was.", "The formation energy leaves out zero-point energy, which matters with so much hydrogen.", "The cohesive energy is relative to free atoms, and not to free molecules.", "An organic compound can lie far above the hull and still keep, since its bonds change only over high barriers.", "The groups are judged by their atoms' distances, and leave out bonds to metals.", "A label such as C1 counts that element's sites, in the structure's order.", "The formation energy is relative to graphite, H₂ molecules, O₂ molecules, N₂ molecules and Cl₂ molecules.", "Our list of phases has no other structure of this formula, so none was compared.", "In a crystal of molecules, the gap in r²SCAN+rVV10 was typically 35 to 45% narrower than by G₀W₀ in our tests."], "structure": {"cell": {"a": 5.64, "b": 7.976, "c": 10.364, "beta": 89.81}, "sites": [["C", "2a", -0.0031, -0.0058, 0.4316], ["C", "2a", 0.0676, 0.2817, 0.8528], ["C", "2a", 0.0562, 0.0791, 0.3185], ["C", "2a", 0.1467, 0, 0.5375], ["C", "2a", 0.1632, 0.7174, 0.8536], ["C", "2a", 0.2327, 0.4303, 0.8299], ["C", "2a", 0.2699, 0.1666, 0.3098], ["C", "2a", 0.3419, 0.4983, 0.9549], ["C", "2a", 0.3573, 0.0895, 0.5282], ["C", "2a", 0.4212, 0.1718, 0.4151], ["H", "2a", -0.0248, 0.7209, 0.239], ["H", "2a", 0.0983, 0.8298, 0.1055], ["H", "2a", 0.0975, 0.9387, 0.627], ["H", "2a", 0.1689, 0.426, 0.5612], ["H", "2a", 0.1635, 0.0556, 0.9025], ["H", "2a", 0.2425, 0.458, 0.0399], ["H", "2a", 0.316, 0.2305, 0.221], ["H", "2a", 0.3716, 0.3978, 0.7603], ["H", "2a", 0.413, 0.7397, 0.59], ["H", "2a", 0.4718, 0.968, 0.0345], ["O", "2a", 0.0975, 0.8611, 0.8334], ["O", "2a", 0.1766, 0.1682, 0.9387], ["O", "2a", 0.3216, 0.6791, 0.9447], ["N", "2a", 0.1008, 0.5778, 0.7868], ["Cl", "2a", 0.4555, 0.6005, 0.3388]], "relaxed_in": "r²SCAN+rVV10", "before_relaxation": {"source": "a measured one from the Crystallography Open Database", "space_group": "P2_1", "cell": {"a": 5.985, "b": 7.965, "c": 10.657, "beta": 93.65}, "sites": [["C", "2a", 0.0067, 0, 0.4329], ["C", "2a", 0.0536, 0.2876, 0.8638], ["C", "2a", 0.0554, 0.0753, 0.3207], ["C", "2a", 0.1586, 0.0079, 0.5352], ["C", "2a", 0.1709, 0.7113, 0.8476], ["C", "2a", 0.2194, 0.4212, 0.8326], ["C", "2a", 0.2585, 0.1551, 0.3112], ["C", "2a", 0.3459, 0.4929, 0.9492], ["C", "2a", 0.3591, 0.0897, 0.5251], ["C", "2a", 0.4094, 0.1627, 0.4126], ["H", "2a", 0.0108, 0.7353, 0.2147], ["H", "2a", 0.0701, 0.8387, 0.092], ["H", "2a", 0.1252, 0.9572, 0.6125], ["H", "2a", 0.1315, 0.4429, 0.5608], ["H", "2a", 0.1788, 0.0757, 0.8992], ["H", "2a", 0.2812, 0.4508, 0.0264], ["H", "2a", 0.2933, 0.2049, 0.2338], ["H", "2a", 0.326, 0.3777, 0.7718], ["H", "2a", 0.4512, 0.718, 0.594], ["H", "2a", 0.4943, 0.9604, 0.0486], ["O", "2a", 0.1125, 0.8548, 0.8261], ["O", "2a", 0.162, 0.1633, 0.9414], ["O", "2a", 0.3228, 0.6724, 0.9404], ["N", "2a", 0.1053, 0.5724, 0.7831], ["Cl", "2a", 0.4497, 0.6035, 0.3457]]}}, "values": {"formation_energy_eV_per_atom": -0.292, "energy_above_hull_meV_per_atom": 261, "cohesive_energy_eV_per_atom": 4.9, "band_gap_eV": 3.66, "gap_is_direct": false, "least_direct_gap_eV": 3.67, "density_g_per_cm3": 1.62, "volume_Å3_per_atom": 9.33, "magnetic_order": "none", "covalent_groups_of_non_metals_per_formula_unit": {"C10H10ClNO3": 1}, "dimensions_of_bonding": 0, "is_polar": true, "nearest_neighbours_Å": {"H–O": 0.98, "C–H": 1.08, "C–O": 1.22, "C–N": 1.36, "C–C": 1.39, "C–Cl": 1.74}, "neighbours": {"C1, C4, C7 and C10": "1 H at 1.08 Å and 2 C at 1.39 to 1.40 Å (C–C–C 119 to 120°)", "C2 and C8": "2 H at 1.08 to 1.10 Å (108 to 110° apart), 1 O at 1.41 to 1.45 Å and 1 C at 1.53 Å (O–C–C 105 to 109°)", "C3": "2 C at 1.39 and 1.40 Å and 1 N at 1.41 Å", "C5": "2 O at 1.22 and 1.34 Å and 1 N at 1.36 Å", "C6": "1 H at 1.09 Å, 1 N at 1.46 Å and 2 C at 1.53 Å", "C9": "2 C at 1.39 Å (121° apart) and 1 Cl at 1.74 Å", "H1, H2, H3, H4, H6, H7, H8, H9 and H10": "1 C at 1.08 to 1.10 Å", "H5": "1 O at 0.98 Å, facing 1 O at 1.75 Å (O–H···O 172°)", "O1": "1 C at 1.22 Å", "O2": "1 H at 0.98 Å and 1 C at 1.41 Å", "O3": "2 C at 1.34 and 1.45 Å (109° apart)", "N": "3 C (1 at 1.36, 1 at 1.41 and 1 at 1.46 Å)", "Cl": "1 C at 1.74 Å"}, "lowest_mixture_of_other_formulas": [{"formula": "C", "share_of_atoms": 0.4}, {"formula": "H2O", "space_group": "R-3", "share_of_atoms": 0.36, "formation_energy_eV_per_atom": -1.067, "structure_is_from": "the Materials Project"}, {"formula": "NH4Cl", "space_group": "P-43m", "share_of_atoms": 0.24, "formation_energy_eV_per_atom": -0.706, "structure_is_from": "the Materials Project"}], "energy_above_that_mixture_meV_per_atom": 261}, "measured": ["Measured at 88 K: a = 5.985 Å, b = 7.965 Å, c = 10.657 Å and β = 93.65° (Toda et al., Chemical Communications, 2019; COD 7123307). The relaxed volume is 8.0% smaller. In the measured cell, the relaxed fractional coordinates put every atom but H within 0.17 Å of its measured place, and every H within 0.38 Å. A measured place of H is often rough, above all where it was found with X-rays, which hardly see H and put it too near the atom that it is bonded to."], "notes_on_the_results": {"notes": ["DFT reaches this structure both by itself and after a learned potential has taken the relaxation's first steps. No distortion of lower symmetry was looked for, except any that an order of spins or orbitals brings, so the crystal may be unstable against one.", "Its volume ends 8% smaller than in the measured structure from which it began. The calculation leaves out thermal and zero-point expansion.", "The strongest bonds, judged by their lengths, form separate C₁₀H₁₀O₃NCl groups, and the shortest contact between those is H–O at 1.75 Å. Between atoms other than H it is O–O at 2.72 Å.", "No moments survive from a start with parallel spins.", "The band gap is indirect, from the zone-boundary point k = (0.5, 0, 0.5) to a point near k = (0.44, 0, −0.14). At their nearest, the two edges' k-points lie 0.23 Å⁻¹ apart. The least direct gap lies at a point near k = (0.44, 0, −0.46). Here k is in the reciprocal axes of the conventional cell."]}, "run_times": {"relaxation_and_ground_state": ["The learned potential PET-MAD, first guess at the structure, which DFT may not use (50 atoms): 34 s on 4 vCPUs (Intel Xeon).", "r²SCAN+rVV10 single point, 2 runs (50 atoms, 24 k-points, spin-polarised): 15 to 16 s each on 16 vCPUs (AMD EPYC).", "r²SCAN+rVV10 relaxation, 5 runs (50 atoms): from 9 s (12 k-points, 2 steps) to 36 s (24 k-points, 14 steps) on 16 vCPUs (AMD EPYC), summing to 95 s.", "r²SCAN+rVV10 single point with band energies, 3 runs (50 atoms, 24 k-points): from 16 s (bands at 39 k-points) to 36 s (bands at 74 k-points) on 16 vCPUs (AMD EPYC), summing to 70 s.", "Together these used 55 vCPU-minutes."]}}